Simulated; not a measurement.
{"material": "Gd on BeTe(110)", "family": "semiconductors under one contact", "design": {"semiconductor": "BeTe", "face": "(110)", "contact": "Gd"}, "name": "Gd on BeTe(110)", "semiconductor": "BeTe", "semiconductor_face": "(110)", "contact": "Gd", "contact_structure": "hcp", "contact_space_group": "P6_3/mmc", "spin": "none, so any magnetic order is left out", "terminating_element": null, "segregated_element": null, "method": "Periodic cells of alternating semiconductor and contact, each with two interfaces and its own orientation of the contact, which takes the strain. The learned potential PET-MAD chose each cell's endings and arrangement. Our DFT code then relaxed all but the semiconductor's middle in r²SCAN (PAW, 480 eV). A barrier joins r²SCAN's Fermi level to the bulk's HSE06 band edges through the electrostatic potential in that middle, with spin–orbit coupling in the valence edge. It and the interface energy are means of the cell's two interfaces. The interface energy is against the bulk semiconductor and the strained contact, whose strain energy is the learned potential's, at the chemical potentials given, which are in the middle of any range that is left free, and against the pure element for any added atoms. That with no reservoir has each cell at the potentials that favour it least, of those that the two crystals allow. A relaxation has settled once its forces are under 0.12 eV/Å and the next step promises under 0.03 eV, or once they are under 0.35 eV/Å and two steps have gained under 0.03 eV.", "check_against_measurements": {"summary": "The calculated electron barriers were compared with 84 published values, for cleanly laid metals and a few silicides on 16 semiconductors, and their difference between two semiconductors under one contact was 0.42 eV off (root mean square), or 0.38 eV without two partly finished cases. Diamond, SiC, GaN and ZnO were then set aside, as their barriers had been 0.6 to 1.2 eV off in separate checks of changing the contact, and on the other eleven it was 0.30 eV off, against 0.58 eV for predicting none, with barriers that were 0.16 eV too low on average, and nearly 0.4 eV on ZnS, ZnTe and CdTe. The difference between two contacts on one III–V crystal was worse than predicting none, and so was that between two nitrides or other such compounds on Si or Ge. On Ge, counting a later comparison, six of the seven contacts that were calculated under 0.35 eV measure 0.49 to 0.60. The ordered alloys, InAs, GaSb, AlSb, AlP, BP, BAs, BeTe, CdSe, the polar faces of CdS, compound contacts on any of these but Si and Ge, hole barriers, interface energies and the effect of changing the face are unchecked.", "properties": {"electron barrier": {"bar": "missed, with an error in a change of 0.42 eV, against a bar of 0.40 and 1.50 for predicting no change, once two partly finished cases are counted", "least_change_taken_as_resolved": "0.45 eV"}}, "failed": {"a barrier's change between two contacts on one III–V crystal": "an error in a change of 0.22 eV, against a bar of 0.40 and 0.17 for predicting no change", "a barrier's change between two nitrides or other such compounds on Si or Ge": "an error in a change of 0.36 eV, against a bar of 0.40 and 0.26 for predicting no change"}}, "known_limit": "Where our DFT code holds a lanthanide's 4f shell in the core, it uses pslibrary's PAW files with an added f projector. That projector was set by agreement with VASP, so a repeat in VASP isn't wholly independent.", "notes": ["the 4f electrons of Gd are held in the core, as for a trivalent atom", "every interface is clean and at 0 K; the search lets the outer 3 to 4 Å of each crystal mix, which for a reactive metal can take up most or all of the contact, as that may be only 11 Å thick", "the search is short and can miss the lowest arrangement, and the barriers have no image lowering or band bending", "the k-mesh is shifted to leave out the zone's centre, so states at a band's very edge aren't sampled; a negative barrier means that the Fermi level lies in the band, and its size is rough", "VASP supplied the band edges' small steps from the k-mesh to the true extrema, and the spin–orbit shift", "the learned potential was given Y in place of Gd"], "caution": "Some of these results are doubtful; see the notes after them.", "electron_barrier_eV": 0.85, "hole_barrier_eV": 1.55, "hse06_band_gap_eV": 2.41, "interface_energy_J_per_m2": -1.37, "interface_energy_with_no_reservoir_J_per_m2": -1.08, "values_are": "means over the cells", "cells_without_a_result": 0, "barrier_standard_error_eV": 0.16, "barrier_standard_error_is": "from these cells' scatter", "chemical_potentials_against_the_elements_eV": {"Be": -0.47, "Te": -0.47, "Gd": 0.0}, "cells": [{"contact_face": "(0001)", "contact_strains_percent": [3.2, -5.9], "area_angstrom2": 113.3, "formula": "Be56Gd46Te65", "electron_barrier_eV": 0.69, "hole_barrier_eV": 1.72, "interface_energy_J_per_m2": -1.37, "rough_electron_barriers_at_the_semiconductors_upper_and_lower_faces_from_the_field_in_its_middle_eV": [0.6, 0.78], "depth_of_the_deepest_atom_whose_bonding_differs_from_the_bulks_angstrom": 4.3, "k_mesh": [4, 2, 1], "largest_force_eV_per_angstrom": 0.084, "relaxation_settled": true, "thickest_mixed_layer_angstrom": 4.2, "contact_atoms": 46, "contact_atoms_over_3.6_angstrom_from_the_semiconductors": 11, "structure_from_the_learned_potential": {"lattice_angstrom": [[-8.005, 5.66, 0.0], [-4.002, -11.32, 0.0], [-0.201, 1.304, 38.042]], "species": ["Gd", "Gd", "Gd", "Gd", "Gd", "Gd", "Gd", "Gd", "Gd", "Gd", "Te", "Te", "Te", "Te", "Te", "Be", "Gd", "Gd", "Gd", "Gd", "Gd", "Gd", "Be", "Gd", "Be", "Te", "Te", "Te", "Te", "Te", "Be", "Be", "Te", "Be", "Be", "Be", "Be", "Be", "Te", "Te", "Te", "Te", "Te", "Te", "Te", "Te", "Te", "Be", "Be", "Be", "Be", "Be", "Te", "Te", "Te", "Te", "Te", "Be", "Be", "Be", "Be", "Be", "Te", "Te", "Te", "Te", "Te", "Be", "Be", "Be", "Be", "Be", "Te", "Te", "Te", "Te", "Te", "Be", "Be", "Be", "Be", "Be", "Te", "Te", "Te", "Te", "Te", "Be", "Be", "Be", "Be", "Be", "Te", "Te", "Te", "Te", "Te", "Be", "Be", "Be", "Be", "Be", "Te", "Te", "Te", "Te", "Te", "Be", "Be", "Be", "Be", "Be", "Te", "Te", "Te", "Te", "Te", "Be", "Be", "Be", "Be", "Be", "Be", "Be", "Te", "Be", "Te", "Te", "Te", "Gd", "Gd", "Te", "Be", "Te", "Be", "Gd", "Gd", "Gd", "Gd", "Gd", "Gd", "Te", "Gd", "Te", "Te", "Te", "Be", "Gd", "Gd", "Gd", "Gd", "Gd", "Gd", "Gd", "Gd", "Gd", "Gd", "Gd", "Gd", "Gd", "Gd", "Gd", "Gd", "Gd", "Gd", "Gd", "Gd"], "cartesian_positions_angstrom": [[-4.265, 2.096, -16.014], [-7.253, -0.218, -15.962], [-7.969, 3.168, -15.82], [-3.789, -1.385, -15.794], [-10.046, -2.509, -15.698], [-6.437, -3.699, -15.61], [-2.682, -4.651, -15.668], [-1.014, 0.662, -15.403], [-5.339, -7.137, -15.346], [-9.448, -5.693, -14.988], [-5.875, 2.879, -13.529], [-5.91, -1.311, -13.41], [-1.885, -2.011, -13.384], [-6.913, -5.695, -13.093], [-2.784, -6.525, -13.085], [-7.638, 4.814, -12.77], [-3.831, -9.409, -12.562], [-3.692, 0.709, -12.629], [-8.187, 1.01, -12.509], [-8.322, -2.953, -12.427], [-4.284, -3.816, -12.445], [-9.169, -6.729, -11.031], [-7.926, 5.472, -10.413], [-6.018, -1.287, -10.39], [-8.654, -0.603, -10.233], [-5.844, -9.869, -10.185], [-5.841, 1.66, -10.171], [-10.036, -4.005, -10.097], [-2.098, -4.252, -10.051], [-6.144, -4.269, -9.937], [-3.655, -0.112, -10.022], [-4.107, -5.402, -9.58], [-7.958, 4.27, -8.155], [-6.06, -8.521, -8.0], [-1.908, -2.849, -7.993], [-10.018, -2.846, -7.956], [-5.963, 2.842, -7.948], [-5.991, -2.87, -7.922], [-8.001, -7.071, -8.076], [-3.938, -1.43, -7.985], [-8.035, -1.409, -7.975], [-4.04, -7.126, -7.989], [-6.004, -4.245, -6.004], [-6.004, 1.415, -6.004], [-2.001, -4.245, -6.004], [-6.004, -9.905, -6.004], [-10.006, -4.245, -6.004], [-4.002, 0.0, -6.004], [-8.005, -5.66, -6.004], [0.0, 0.0, -6.004], [-4.002, -5.66, -6.004], [-8.005, 0.0, -6.004], [-4.002, -1.415, -4.002], [-8.005, -7.075, -4.002], [-8.005, 4.245, -4.002], [-4.002, -7.075, -4.002], [-8.005, -1.415, -4.002], [-6.004, -8.49, -4.002], [-6.004, -2.83, -4.002], [-10.006, -2.83, -4.002], [-2.001, -2.83, -4.002], [-6.004, 2.83, -4.002], [-6.004, -9.905, -2.001], [-6.004, -4.245, -2.001], [-10.006, -4.245, -2.001], [-2.001, -4.245, -2.001], [-6.004, 1.415, -2.001], [-4.002, -5.66, -2.001], [-4.002, 0.0, -2.001], [-8.005, 0.0, -2.001], [-4.002, -11.32, -2.001], [-8.005, -5.66, -2.001], [-4.002, -7.075, 0.0], [-4.002, -1.415, 0.0], [-8.005, -1.415, 0.0], [-8.005, 4.245, 0.0], [-8.005, -7.075, 0.0], [-2.001, -2.83, 0.0], [-6.004, -8.49, 0.0], [-6.004, 2.83, 0.0], [-10.006, -2.83, 0.0], [-6.004, -2.83, 0.0], [-2.001, -4.245, 2.001], [-6.004, -9.905, 2.001], [-6.004, 1.415, 2.001], [-10.006, -4.245, 2.001], [-6.004, -4.245, 2.001], [-4.002, -11.32, 2.001], [-4.002, -5.66, 2.001], [-8.005, -5.66, 2.001], [-8.005, 0.0, 2.001], [-4.002, 0.0, 2.001], [-8.005, 4.245, 4.002], [-4.002, -7.075, 4.002], [-8.005, -7.075, 4.002], [-8.005, -1.415, 4.002], [-4.002, -1.415, 4.002], [-10.006, -2.83, 4.002], [-2.001, -2.83, 4.002], [-6.004, -2.83, 4.002], [-6.004, 2.83, 4.002], [-6.004, -8.49, 4.002], [-10.006, -4.245, 6.004], [-2.001, -4.245, 6.004], [-6.004, -4.245, 6.004], [-6.004, 1.415, 6.004], [-6.004, -9.905, 6.004], [-8.005, 0.0, 6.004], [-4.002, -11.32, 6.004], [-4.002, 0.0, 6.004], [-8.005, -5.66, 6.004], [-4.002, -5.66, 6.004], [-4.004, -1.382, 7.99], [-3.979, -7.152, 8.024], [-8.075, 4.272, 8.059], [-8.058, -7.021, 8.002], [-7.968, -1.39, 8.047], [-2.034, -2.87, 7.92], [-9.919, -2.834, 8.008], [-6.081, 2.807, 7.981], [-5.964, -2.831, 8.02], [-6.046, -8.214, 7.613], [-4.027, -5.386, 9.56], [-7.783, -5.465, 9.921], [-1.984, -4.328, 10.01], [-8.02, -0.216, 10.236], [-6.194, 1.507, 10.221], [-5.813, -4.077, 10.185], [-9.61, -3.852, 10.289], [-2.408, -1.272, 10.539], [-6.731, 4.534, 10.828], [-5.304, -9.806, 11.104], [-6.385, -0.738, 11.581], [-7.79, -7.09, 11.663], [-11.079, -4.476, 12.203], [-4.177, 1.336, 12.572], [-8.379, 1.954, 12.704], [-8.647, -2.021, 12.808], [-4.577, -2.566, 13.107], [-5.29, -7.427, 13.351], [-1.207, -0.346, 13.675], [-2.846, -5.382, 13.77], [-9.54, -6.529, 14.038], [-6.417, -0.208, 14.078], [-7.055, -4.361, 14.175], [-10.921, -3.574, 14.421], [-7.058, -8.866, 14.811], [-3.86, -0.047, 16.161], [-2.883, -3.349, 16.364], [-6.514, -2.316, 16.505], [-5.859, -5.796, 16.684], [-10.399, -1.202, 16.568], [-5.051, -9.181, 16.67], [-7.501, 1.115, 16.606], [-8.052, 4.407, 16.756], [-9.219, -4.456, 16.87], [-4.532, 3.296, 16.941], [-11.026, -3.268, 19.658], [-7.376, -4.496, 19.789], [-3.692, -5.4, 19.517], [-10.193, -6.537, 19.513], [-6.328, -7.74, 19.602], [-8.98, 2.479, 19.387], [-5.408, 1.272, 19.374], [-1.903, 0.162, 19.425], [-8.184, -1.062, 19.381], [-4.596, -2.101, 19.398]]}, "structure_relaxed_in_r2scan": {"lattice_angstrom": [[-8.005, 5.66, 0.0], [-4.002, -11.32, 0.0], [-0.201, 1.28, 38.067]], "species": ["Gd", "Gd", "Gd", "Gd", "Gd", "Gd", "Gd", "Gd", "Gd", "Gd", "Te", "Te", "Te", "Te", "Te", "Be", "Gd", "Gd", "Gd", "Gd", "Gd", "Gd", "Be", "Gd", "Be", "Te", "Te", "Te", "Te", "Te", "Be", "Be", "Te", "Be", "Be", "Be", "Be", "Be", "Te", "Te", "Te", "Te", "Te", "Te", "Te", "Te", "Te", "Be", "Be", "Be", "Be", "Be", "Te", "Te", "Te", "Te", "Te", "Be", "Be", "Be", "Be", "Be", "Te", "Te", "Te", "Te", "Te", "Be", "Be", "Be", "Be", "Be", "Te", "Te", "Te", "Te", "Te", "Be", "Be", "Be", "Be", "Be", "Te", "Te", "Te", "Te", "Te", "Be", "Be", "Be", "Be", "Be", "Te", "Te", "Te", "Te", "Te", "Be", "Be", "Be", "Be", "Be", "Te", "Te", "Te", "Te", "Te", "Be", "Be", "Be", "Be", "Be", "Te", "Te", "Te", "Te", "Te", "Be", "Be", "Be", "Be", "Be", "Be", "Be", "Te", "Be", "Te", "Te", "Te", "Gd", "Gd", "Te", "Be", "Te", "Be", "Gd", "Gd", "Gd", "Gd", "Gd", "Gd", "Te", "Gd", "Te", "Te", "Te", "Be", "Gd", "Gd", "Gd", "Gd", "Gd", "Gd", "Gd", "Gd", "Gd", "Gd", "Gd", "Gd", "Gd", "Gd", "Gd", "Gd", "Gd", "Gd", "Gd", "Gd"], "cartesian_positions_angstrom": [[-4.23, 2.156, -16.05], [-7.325, -0.201, -16.009], [-7.988, 3.236, -15.861], [-3.787, -1.326, -15.848], [-10.12, -2.516, -15.727], [-6.415, -3.746, -15.659], [-2.623, -4.613, -15.647], [-1.042, 0.668, -15.363], [-5.248, -7.095, -15.311], [-9.493, -5.61, -14.96], [-5.886, 2.923, -13.568], [-5.902, -1.338, -13.47], [-1.913, -1.976, -13.378], [-6.926, -5.648, -13.117], [-2.646, -6.518, -13.097], [-7.657, 4.769, -12.796], [-3.834, -9.401, -12.56], [-3.725, 0.745, -12.635], [-8.132, 1.096, -12.456], [-8.336, -2.972, -12.375], [-4.248, -3.906, -12.415], [-9.176, -6.678, -11.078], [-7.894, 5.49, -10.358], [-6.03, -1.321, -10.433], [-8.673, -0.597, -10.212], [-5.826, -9.919, -10.122], [-5.781, 1.682, -10.134], [-10.056, -3.97, -10.053], [-2.08, -4.25, -10.024], [-6.153, -4.275, -9.916], [-3.725, -0.017, -9.972], [-4.111, -5.565, -9.936], [-7.951, 4.264, -8.105], [-6.016, -8.51, -8.026], [-1.919, -2.846, -8.017], [-10.057, -2.808, -7.947], [-5.955, 2.848, -7.957], [-5.987, -2.861, -7.948], [-7.993, -7.078, -8.043], [-3.94, -1.412, -7.979], [-8.041, -1.408, -7.956], [-4.045, -7.062, -8.018], [-6.004, -4.245, -6.004], [-6.004, 1.415, -6.004], [-2.001, -4.245, -6.004], [-6.004, -9.905, -6.004], [-10.006, -4.245, -6.004], [-4.002, 0.0, -6.004], [-8.005, -5.66, -6.004], [0.0, 0.0, -6.004], [-4.002, -5.66, -6.004], [-8.005, 0.0, -6.004], [-4.002, -1.415, -4.002], [-8.005, -7.075, -4.002], [-8.005, 4.245, -4.002], [-4.002, -7.075, -4.002], [-8.005, -1.415, -4.002], [-6.004, -8.49, -4.002], [-6.004, -2.83, -4.002], [-10.006, -2.83, -4.002], [-2.001, -2.83, -4.002], [-6.004, 2.83, -4.002], [-6.004, -9.905, -2.001], [-6.004, -4.245, -2.001], [-10.006, -4.245, -2.001], [-2.001, -4.245, -2.001], [-6.004, 1.415, -2.001], [-4.002, -5.66, -2.001], [-4.002, 0.0, -2.001], [-8.005, 0.0, -2.001], [-4.002, -11.32, -2.001], [-8.005, -5.66, -2.001], [-4.002, -7.075, 0.0], [-4.002, -1.415, 0.0], [-8.005, -1.415, 0.0], [-8.005, 4.245, 0.0], [-8.005, -7.075, 0.0], [-2.001, -2.83, 0.0], [-6.004, -8.49, 0.0], [-6.004, 2.83, 0.0], [-10.006, -2.83, 0.0], [-6.004, -2.83, 0.0], [-2.001, -4.245, 2.001], [-6.004, -9.905, 2.001], [-6.004, 1.415, 2.001], [-10.006, -4.245, 2.001], [-6.004, -4.245, 2.001], [-4.002, -11.32, 2.001], [-4.002, -5.66, 2.001], [-8.005, -5.66, 2.001], [-8.005, 0.0, 2.001], [-4.002, 0.0, 2.001], [-8.005, 4.245, 4.002], [-4.002, -7.075, 4.002], [-8.005, -7.075, 4.002], [-8.005, -1.415, 4.002], [-4.002, -1.415, 4.002], [-10.006, -2.83, 4.002], [-2.001, -2.83, 4.002], [-6.004, -2.83, 4.002], [-6.004, 2.83, 4.002], [-6.004, -8.49, 4.002], [-10.006, -4.245, 6.004], [-2.001, -4.245, 6.004], [-6.004, -4.245, 6.004], [-6.004, 1.415, 6.004], [-6.004, -9.905, 6.004], [-8.005, 0.0, 6.004], [-4.002, -11.32, 6.004], [-4.002, 0.0, 6.004], [-8.005, -5.66, 6.004], [-4.002, -5.66, 6.004], [-4.0, -1.392, 7.967], [-3.979, -7.133, 8.009], [-8.085, 4.275, 8.027], [-8.071, -7.011, 8.014], [-7.957, -1.385, 8.026], [-2.027, -2.863, 7.95], [-9.915, -2.82, 8.035], [-6.105, 2.803, 8.005], [-5.956, -2.812, 8.015], [-6.053, -8.231, 7.69], [-3.988, -5.377, 9.582], [-7.805, -5.43, 9.933], [-1.948, -4.305, 9.999], [-7.952, -0.194, 10.23], [-6.125, 1.495, 10.132], [-5.821, -4.081, 10.113], [-9.635, -3.834, 10.286], [-2.534, -1.238, 10.688], [-6.695, 4.512, 10.826], [-5.335, -9.772, 11.126], [-6.275, -0.749, 11.572], [-7.771, -6.989, 11.716], [-11.117, -4.457, 12.186], [-4.222, 1.469, 12.647], [-8.394, 2.026, 12.725], [-8.614, -2.004, 12.828], [-4.516, -2.525, 13.177], [-5.242, -7.358, 13.342], [-1.242, -0.354, 13.711], [-2.797, -5.378, 13.772], [-9.634, -6.573, 14.092], [-6.433, -0.191, 14.053], [-7.014, -4.326, 14.218], [-10.913, -3.581, 14.408], [-7.046, -8.697, 14.9], [-3.927, 0.108, 16.096], [-2.777, -3.163, 16.305], [-6.367, -2.29, 16.536], [-5.885, -5.869, 16.69], [-10.438, -1.153, 16.572], [-5.001, -9.236, 16.677], [-7.537, 1.149, 16.573], [-7.996, 4.454, 16.87], [-9.13, -4.389, 16.817], [-4.575, 3.289, 17.046], [-11.059, -3.305, 19.606], [-7.389, -4.598, 19.807], [-3.693, -5.381, 19.558], [-10.167, -6.493, 19.578], [-6.297, -7.81, 19.612], [-9.001, 2.447, 19.388], [-5.474, 1.157, 19.357], [-2.018, 0.103, 19.347], [-8.216, -1.193, 19.384], [-4.622, -2.184, 19.482]]}}, {"contact_face": "(0001)", "contact_strains_percent": [3.2, -5.9], "area_angstrom2": 113.3, "formula": "Be63Gd47Te72", "electron_barrier_eV": 1.02, "hole_barrier_eV": 1.39, "interface_energy_J_per_m2": -1.37, "rough_electron_barriers_at_the_semiconductors_upper_and_lower_faces_from_the_field_in_its_middle_eV": [1.08, 0.95], "depth_of_the_deepest_atom_whose_bonding_differs_from_the_bulks_angstrom": 3.9, "k_mesh": [4, 2, 1], "largest_force_eV_per_angstrom": 0.151, "relaxation_settled": false, "thickest_mixed_layer_angstrom": 4.3, "contact_atoms": 47, "contact_atoms_over_3.6_angstrom_from_the_semiconductors": 10, "structure_from_the_learned_potential": {"lattice_angstrom": [[4.002, 5.66, 0.0], [-12.007, 11.32, 0.0], [-5.408, 3.044, 40.959]], "species": ["Gd", "Gd", "Gd", "Gd", "Gd", "Gd", "Gd", "Gd", "Gd", "Gd", "Te", "Be", "Te", "Te", "Te", "Gd", "Gd", "Gd", "Gd", "Gd", "Te", "Te", "Gd", "Gd", "Be", "Te", "Te", "Te", "Te", "Te", "Be", "Be", "Be", "Be", "Be", "Te", "Be", "Be", "Be", "Te", "Te", "Be", "Te", "Te", "Te", "Te", "Te", "Te", "Te", "Be", "Be", "Be", "Be", "Be", "Te", "Te", "Te", "Te", "Te", "Be", "Be", "Be", "Be", "Be", "Te", "Te", "Te", "Te", "Te", "Be", "Be", "Be", "Be", "Be", "Te", "Te", "Te", "Te", "Te", "Be", "Be", "Be", "Be", "Be", "Te", "Te", "Te", "Te", "Te", "Be", "Be", "Be", "Be", "Be", "Te", "Te", "Te", "Te", "Te", "Be", "Be", "Be", "Be", "Be", "Te", "Te", "Te", "Te", "Te", "Be", "Be", "Be", "Be", "Be", "Te", "Te", "Te", "Te", "Te", "Be", "Be", "Be", "Be", "Be", "Be", "Be", "Te", "Te", "Be", "Be", "Te", "Te", "Be", "Te", "Be", "Be", "Te", "Te", "Be", "Be", "Te", "Te", "Te", "Gd", "Be", "Te", "Te", "Te", "Te", "Gd", "Gd", "Gd", "Gd", "Gd", "Gd", "Gd", "Te", "Gd", "Gd", "Te", "Be", "Be", "Gd", "Gd", "Gd", "Gd", "Gd", "Gd", "Gd", "Gd", "Gd", "Gd", "Gd", "Gd", "Gd", "Gd", "Gd", "Gd", "Gd", "Gd", "Gd", "Gd"], "cartesian_positions_angstrom": [[0.279, 7.516, -16.744], [-7.819, 12.563, -16.389], [0.235, 1.476, -16.287], [-10.145, 9.828, -16.275], [-4.978, 5.139, -16.225], [-6.653, 8.496, -16.03], [-2.976, 7.893, -15.324], [-4.644, 11.262, -15.286], [-1.499, 4.527, -15.216], [2.372, 3.951, -14.713], [1.915, 6.951, -14.378], [-5.132, 13.659, -14.425], [-9.716, 12.126, -14.065], [-2.227, 10.262, -13.43], [-6.624, 10.01, -13.083], [-7.115, 13.002, -12.755], [-3.484, 5.847, -12.504], [-0.346, 7.911, -12.671], [-0.004, 1.776, -12.36], [-3.39, 12.836, -12.414], [-0.279, 4.764, -12.264], [-8.195, 15.671, -11.93], [-9.172, 10.165, -11.283], [-4.199, 9.134, -11.457], [-2.332, 3.695, -11.294], [-10.029, 12.803, -10.061], [-5.63, 12.955, -10.132], [-1.915, 7.562, -10.118], [1.89, 7.227, -10.088], [-5.515, 6.708, -10.006], [-1.395, 5.228, -10.026], [-3.69, 4.764, -10.006], [-3.763, 11.434, -9.932], [3.936, 5.738, -9.87], [-10.051, 14.172, -8.006], [-7.92, 9.961, -8.183], [-5.987, 8.48, -7.976], [-1.935, 2.796, -7.937], [-5.9, 14.234, -7.948], [-0.068, 4.33, -8.102], [-4.001, 9.915, -8.033], [-2.016, 8.533, -7.874], [-8.011, 15.552, -7.991], [-3.962, 4.101, -7.807], [-6.004, 12.735, -6.004], [-2.001, 7.075, -6.004], [-6.004, 7.075, -6.004], [-10.006, 12.735, -6.004], [2.001, 7.075, -6.004], [-8.005, 11.32, -6.004], [-4.002, 5.66, -6.004], [-4.002, 11.32, -6.004], [-12.007, 11.32, -6.004], [0.0, 5.66, -6.004], [-8.005, 9.905, -4.002], [-4.002, 4.245, -4.002], [-4.002, 9.905, -4.002], [-8.005, 15.566, -4.002], [0.0, 4.245, -4.002], [-6.004, 14.15, -4.002], [-2.001, 8.49, -4.002], [-6.004, 8.49, -4.002], [2.001, 2.83, -4.002], [-2.001, 2.83, -4.002], [-6.004, 12.735, -2.001], [-2.001, 7.075, -2.001], [-6.004, 7.075, -2.001], [-10.006, 12.735, -2.001], [2.001, 7.075, -2.001], [-8.005, 11.32, -2.001], [-4.002, 5.66, -2.001], [-4.002, 11.32, -2.001], [-12.007, 11.32, -2.001], [0.0, 5.66, -2.001], [-8.005, 9.905, 0.0], [-4.002, 4.245, 0.0], [-4.002, 9.905, 0.0], [-8.005, 15.566, 0.0], [0.0, 4.245, 0.0], [-6.004, 14.15, 0.0], [-2.001, 8.49, 0.0], [-6.004, 8.49, 0.0], [2.001, 2.83, 0.0], [-2.001, 2.83, 0.0], [-6.004, 12.735, 2.001], [-2.001, 7.075, 2.001], [-6.004, 7.075, 2.001], [-10.006, 12.735, 2.001], [2.001, 7.075, 2.001], [-8.005, 11.32, 2.001], [-4.002, 5.66, 2.001], [-4.002, 11.32, 2.001], [-12.007, 11.32, 2.001], [0.0, 5.66, 2.001], [-8.005, 9.905, 4.002], [-4.002, 4.245, 4.002], [-4.002, 9.905, 4.002], [-8.005, 15.566, 4.002], [0.0, 4.245, 4.002], [-6.004, 14.15, 4.002], [-2.001, 8.49, 4.002], [-6.004, 8.49, 4.002], [-10.006, 14.15, 4.002], [-2.001, 2.83, 4.002], [-6.004, 12.735, 6.004], [-2.001, 7.075, 6.004], [-6.004, 7.075, 6.004], [-10.006, 12.735, 6.004], [2.001, 7.075, 6.004], [-8.005, 11.32, 6.004], [-4.002, 5.66, 6.004], [-4.002, 11.32, 6.004], [-12.007, 11.32, 6.004], [0.0, 5.66, 6.004], [-7.992, 9.882, 7.981], [-3.98, 9.878, 7.992], [-0.02, 4.243, 8.048], [-8.022, 15.564, 8.006], [-4.008, 4.243, 8.064], [-6.017, 14.182, 7.93], [-5.99, 8.494, 7.948], [-10.022, 14.176, 7.973], [-2.018, 2.808, 8.023], [-1.976, 8.451, 8.028], [-8.02, 11.348, 9.906], [-3.998, 11.377, 9.889], [-5.976, 7.056, 9.933], [-6.012, 12.738, 9.889], [-8.021, 17.022, 9.978], [0.014, 5.566, 10.108], [-9.995, 12.731, 9.953], [1.956, 7.046, 10.052], [-3.989, 5.606, 10.108], [-1.996, 7.024, 10.086], [-6.093, 8.584, 11.757], [-6.098, 14.309, 11.698], [-4.034, 9.93, 11.913], [-8.084, 9.982, 11.984], [-2.029, 2.743, 12.072], [-1.924, 8.45, 12.028], [0.056, 4.106, 12.16], [-4.01, 4.268, 12.221], [-7.876, 15.867, 12.158], [-9.63, 13.453, 12.882], [-4.24, 11.647, 13.604], [-6.1, 7.214, 13.797], [-6.345, 12.967, 13.754], [1.98, 7.145, 14.246], [-2.194, 7.255, 14.2], [-6.374, 10.079, 14.656], [-1.574, 4.408, 14.702], [-2.28, 10.108, 14.842], [-10.137, 10.136, 14.971], [0.376, 1.908, 16.21], [-4.26, 12.88, 16.096], [-0.086, 7.382, 16.547], [3.02, 4.146, 16.476], [-4.498, 7.752, 16.448], [-8.171, 12.487, 16.301], [-3.85, 4.758, 16.712], [0.552, 4.653, 17.282], [-8.032, 9.735, 16.974], [-1.611, 3.674, 18.638], [-5.636, 10.681, 18.156], [-2.159, 9.86, 18.628], [3.218, 6.01, 18.972], [1.777, 2.977, 19.388], [-6.515, 14.374, 18.421], [-8.782, 11.246, 19.417], [-7.085, 7.825, 19.215], [-3.536, 6.622, 19.458], [-0.009, 6.401, 19.961], [0.03, 9.414, 21.582], [-2.399, 6.908, 22.75], [-6.173, 6.502, 22.276], [-4.345, 9.372, 21.219], [-7.851, 9.479, 22.36], [-7.275, 15.671, 21.677], [-5.88, 12.408, 21.348], [-9.218, 12.749, 22.714], [-0.762, 2.108, 21.923], [1.55, 4.777, 22.531]]}, "structure_relaxed_in_r2scan": {"lattice_angstrom": [[4.002, 5.66, 0.0], [-12.007, 11.32, 0.0], [-5.175, 3.098, 41.083]], "species": ["Gd", "Gd", "Gd", "Gd", "Gd", "Gd", "Gd", "Gd", "Gd", "Gd", "Te", "Be", "Te", "Te", "Te", "Gd", "Gd", "Gd", "Gd", "Gd", "Te", "Te", "Gd", "Gd", "Be", "Te", "Te", "Te", "Te", "Te", "Be", "Be", "Be", "Be", "Be", "Te", "Be", "Be", "Be", "Te", "Te", "Be", "Te", "Te", "Te", "Te", "Te", "Te", "Te", "Be", "Be", "Be", "Be", "Be", "Te", "Te", "Te", "Te", "Te", "Be", "Be", "Be", "Be", "Be", "Te", "Te", "Te", "Te", "Te", "Be", "Be", "Be", "Be", "Be", "Te", "Te", "Te", "Te", "Te", "Be", "Be", "Be", "Be", "Be", "Te", "Te", "Te", "Te", "Te", "Be", "Be", "Be", "Be", "Be", "Te", "Te", "Te", "Te", "Te", "Be", "Be", "Be", "Be", "Be", "Te", "Te", "Te", "Te", "Te", "Be", "Be", "Be", "Be", "Be", "Te", "Te", "Te", "Te", "Te", "Be", "Be", "Be", "Be", "Be", "Be", "Be", "Te", "Te", "Be", "Be", "Te", "Te", "Be", "Te", "Be", "Be", "Te", "Te", "Be", "Be", "Te", "Te", "Te", "Gd", "Be", "Te", "Te", "Te", "Te", "Gd", "Gd", "Gd", "Gd", "Gd", "Gd", "Gd", "Te", "Gd", "Gd", "Te", "Be", "Be", "Gd", "Gd", "Gd", "Gd", "Gd", "Gd", "Gd", "Gd", "Gd", "Gd", "Gd", "Gd", "Gd", "Gd", "Gd", "Gd", "Gd", "Gd", "Gd", "Gd"], "cartesian_positions_angstrom": [[0.222, 7.303, -16.81], [-7.64, 12.515, -16.281], [0.345, 1.566, -16.47], [-10.176, 9.907, -16.583], [-5.064, 5.091, -16.32], [-6.945, 8.434, -16.033], [-3.022, 7.82, -15.425], [-4.742, 11.108, -15.223], [-1.616, 4.383, -15.272], [2.501, 3.896, -14.782], [2.004, 6.956, -14.492], [-5.513, 13.614, -14.463], [-9.776, 11.99, -14.156], [-2.231, 10.18, -13.532], [-6.702, 9.975, -13.011], [-7.354, 12.931, -12.575], [-3.52, 5.859, -12.554], [-0.297, 7.881, -12.726], [0.065, 1.814, -12.441], [-3.503, 12.74, -12.503], [-0.345, 4.794, -12.311], [-8.249, 15.73, -11.897], [-9.245, 10.078, -11.251], [-4.158, 9.1, -11.512], [-2.356, 3.732, -11.27], [-9.964, 12.813, -10.07], [-5.671, 12.904, -10.039], [-1.88, 7.555, -10.113], [1.931, 7.255, -10.074], [-5.589, 6.764, -9.988], [-1.384, 5.228, -10.063], [-3.697, 4.858, -10.023], [-3.8, 11.398, -9.979], [3.94, 5.799, -9.886], [-10.032, 14.187, -8.029], [-7.915, 9.936, -8.119], [-5.956, 8.451, -8.025], [-1.942, 2.806, -7.943], [-5.893, 14.223, -7.965], [-0.067, 4.327, -8.082], [-3.991, 9.93, -8.014], [-2.011, 8.534, -7.904], [-8.002, 15.588, -7.995], [-3.961, 4.126, -7.817], [-6.004, 12.735, -6.004], [-2.001, 7.075, -6.004], [-6.004, 7.075, -6.004], [-10.006, 12.735, -6.004], [2.001, 7.075, -6.004], [-8.005, 11.32, -6.004], [-4.002, 5.66, -6.004], [-4.002, 11.32, -6.004], [-12.007, 11.32, -6.004], [0.0, 5.66, -6.004], [-8.005, 9.905, -4.002], [-4.002, 4.245, -4.002], [-4.002, 9.905, -4.002], [-8.005, 15.566, -4.002], [0.0, 4.245, -4.002], [-6.004, 14.15, -4.002], [-2.001, 8.49, -4.002], [-6.004, 8.49, -4.002], [2.001, 2.83, -4.002], [-2.001, 2.83, -4.002], [-6.004, 12.735, -2.001], [-2.001, 7.075, -2.001], [-6.004, 7.075, -2.001], [-10.006, 12.735, -2.001], [2.001, 7.075, -2.001], [-8.005, 11.32, -2.001], [-4.002, 5.66, -2.001], [-4.002, 11.32, -2.001], [-12.007, 11.32, -2.001], [0.0, 5.66, -2.001], [-8.005, 9.905, 0.0], [-4.002, 4.245, 0.0], [-4.002, 9.905, 0.0], [-8.005, 15.566, 0.0], [0.0, 4.245, 0.0], [-6.004, 14.15, 0.0], [-2.001, 8.49, 0.0], [-6.004, 8.49, 0.0], [2.001, 2.83, 0.0], [-2.001, 2.83, 0.0], [-6.004, 12.735, 2.001], [-2.001, 7.075, 2.001], [-6.004, 7.075, 2.001], [-10.006, 12.735, 2.001], [2.001, 7.075, 2.001], [-8.005, 11.32, 2.001], [-4.002, 5.66, 2.001], [-4.002, 11.32, 2.001], [-12.007, 11.32, 2.001], [0.0, 5.66, 2.001], [-8.005, 9.905, 4.002], [-4.002, 4.245, 4.002], [-4.002, 9.905, 4.002], [-8.005, 15.566, 4.002], [0.0, 4.245, 4.002], [-6.004, 14.15, 4.002], [-2.001, 8.49, 4.002], [-6.004, 8.49, 4.002], [-10.006, 14.15, 4.002], [-2.001, 2.83, 4.002], [-6.004, 12.735, 6.004], [-2.001, 7.075, 6.004], [-6.004, 7.075, 6.004], [-10.006, 12.735, 6.004], [2.001, 7.075, 6.004], [-8.005, 11.32, 6.004], [-4.002, 5.66, 6.004], [-4.002, 11.32, 6.004], [-12.007, 11.32, 6.004], [0.0, 5.66, 6.004], [-8.008, 9.901, 7.979], [-4.004, 9.899, 7.989], [-0.022, 4.248, 8.013], [-8.018, 15.594, 8.013], [-4.012, 4.248, 8.035], [-6.026, 14.183, 7.949], [-6.01, 8.499, 7.967], [-10.012, 14.179, 8.006], [-2.021, 2.821, 8.021], [-2.0, 8.475, 8.027], [-8.04, 11.348, 9.939], [-4.035, 11.38, 9.923], [-6.01, 7.065, 9.94], [-6.042, 12.76, 9.905], [-8.004, 17.053, 10.001], [-0.019, 5.639, 10.035], [-9.992, 12.774, 10.011], [1.961, 7.07, 10.024], [-4.013, 5.616, 10.095], [-2.028, 7.063, 10.05], [-6.12, 8.558, 11.809], [-6.102, 14.309, 11.752], [-4.066, 9.948, 11.948], [-8.082, 9.965, 11.965], [-2.064, 2.779, 12.047], [-1.953, 8.472, 12.033], [-0.052, 4.222, 12.032], [-4.034, 4.274, 12.166], [-7.891, 15.874, 12.146], [-9.878, 13.667, 13.036], [-4.253, 11.682, 13.636], [-6.121, 7.195, 13.83], [-6.367, 12.979, 13.783], [2.048, 7.153, 14.178], [-2.134, 7.267, 14.173], [-6.319, 10.064, 14.694], [-1.486, 4.414, 14.749], [-2.334, 10.088, 14.933], [-10.216, 10.145, 15.042], [0.339, 1.912, 16.325], [-4.303, 12.851, 16.162], [-0.024, 7.313, 16.606], [2.998, 4.149, 16.55], [-4.491, 7.693, 16.474], [-8.158, 12.5, 16.351], [-3.796, 4.699, 16.712], [0.616, 4.597, 17.308], [-8.005, 9.769, 17.037], [-1.578, 3.664, 18.722], [-5.608, 10.631, 18.267], [-2.139, 9.922, 18.669], [3.374, 6.022, 19.056], [1.868, 3.04, 19.436], [-6.53, 14.317, 18.515], [-8.749, 11.239, 19.482], [-7.025, 7.746, 19.282], [-3.274, 6.651, 19.304], [0.114, 6.406, 20.043], [-0.053, 9.429, 21.443], [-2.232, 6.64, 22.765], [-6.325, 6.324, 22.228], [-4.308, 9.126, 21.278], [-7.741, 9.426, 22.34], [-7.139, 15.648, 21.784], [-5.804, 12.296, 21.416], [-9.216, 12.734, 22.812], [-0.73, 2.154, 21.999], [1.659, 4.808, 22.543]]}}], "notes_on_the_results": {"notes": ["in cells 1 and 2 the two interfaces together are rich in the semiconductor's anions, as the search could choose among a face's endings and add atoms; a real contact with fewer to draw on could have another barrier", "the relaxation of cell 2 stopped before it had settled, so those values aren't a fully relaxed interface's", "in all of its cells the two crystals have mixed, so the interface isn't abrupt: the barrier there is that of the mixed layer found, and not of the contact's own crystal and face, and the interface energy includes the heat of that reaction, as far as this thin cell and short search let it go", "the search could add or remove atoms at the chemical potentials given, as if from a reservoir, and the interface energy includes what that gained; had the two crystals been their only source, with pure elements left over, the same cells would give −1.08 J/m², or less if those elements reacted in turn", "in cell 2 the thin contact has sheared, changed its structure or lost its order, as most atoms in its middle have left its crystal's sites, and the interface energy includes what that gained"]}, "run_times": ["structure search with the learned potential PET-MAD, 2 runs (167 to 182 atoms): 688 to 874 s each on 16 vCPUs (AMD EPYC, Intel Xeon).", "r²SCAN relaxation in our DFT code, 2 runs (167 to 182 atoms): 3,660 to 4,296 s each on 16 vCPUs (AMD EPYC, Intel Xeon).", "r²SCAN single point in our DFT code, 2 runs (167 to 182 atoms): 272 to 625 s each on 60 vCPUs (AMD EPYC)."]}